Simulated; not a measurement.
{"formula": "K2ClF6", "space_group": "C2/m", "property": "electric field gradients and quadrupole couplings", "method": {"name": "r²SCAN", "program": "dft", "known_error": "In our tests on 74 crystals, none a known magnet or with a U, 83 quadrupole couplings lay typically 10% from the measured ones, but small ones can be far off, and in four salts with nearly degenerate d orbitals Fe's Mössbauer splittings were mostly 1.6 to 3 times too large."}, "notes": ["The gradients are for atoms at rest. Vzz is the tensor's principal value of largest size. A coupling is the size of eQVzz/h, for the isotope's tabulated quadrupole moment Q (Stone, IAEA, INDC(NDS)-0833, 2021). A site's number counts its element's sites in the structure's order.", "The gradients are those of the magnetic state, whose order, uneven filling of the orbitals or slight distortion can give a site a gradient or an asymmetry that the structure's symmetry forbids. Where it makes a site's atoms differ, the largest is given. An NQR line leaves out the hyperfine field of that order, which would split it.", "The remaining notes are on the crystal's structure and ground state.", "r²SCAN can choose the wrong magnetic order, or give one to a crystal that really has none."], "caution": "The crystal's structure or ground state is in some doubt; see the notes after the results.", "structure": {"cell": {"a": 10.779, "b": 5.425, "c": 4.609, "beta": 89.8}, "sites": [["K", "4i", 0.3224, 0, 0.7284], ["Cl", "2a", 0, 0, 0], ["F", "4i", 0.1954, 0, 0.2316], ["F", "8j", 0.0655, 0.2356, 0.7761]], "relaxed_in": "r²SCAN", "starting_structure": "a calculated one from the Alexandria database"}, "values": {"sites": {"K": {"Vzz_1e21_V_per_m2": 1.31, "asymmetry": 0.34, "isotope": "39K", "quadrupole_coupling_size_MHz": 1.91, "highest_NQR_line_MHz": 0.972}, "Cl": {"Vzz_1e21_V_per_m2": -52.7, "asymmetry": 0.01, "Vzz_axis": "at 89° to its shortest bond (to F)", "isotope": "35Cl", "quadrupole_coupling_size_MHz": 104, "highest_NQR_line_MHz": 52.0}, "F1": {"Vzz_1e21_V_per_m2": 13.5, "asymmetry": 0.07}, "F2": {"Vzz_1e21_V_per_m2": 23.3, "asymmetry": 0.04}}}, "ground_state": {"method": "r²SCAN", "program": "dft", "energy_above_hull_meV_per_atom": 38, "magnetic_order": "antiferromagnetic"}, "notes_on_the_results": {"notes": ["By Löwdin's projections, Cl's p orbital along the axis of Vzz holds 1.65 electrons, and the two across it 0.93 each on average. These counts move charge from anions to cations, so they compare only between sites with like neighbours, and to about 0.03 electron. In our tests such counts followed large changes of a gradient, but not always those of about 10%.", "The remaining notes are on the crystal's structure and ground state.", "Where a spin is spread over several atoms, as here, the gap in r²SCAN was typically about half of HSE06's in our tests."]}, "run_times": {"this_property": ["r²SCAN single point with electric field gradients (18 atoms, 144 k-points, spin-polarised): 36 s on 16 vCPUs (Intel Xeon).", "r²SCAN single point (18 atoms, 144 k-points, spin-polarised): 26 s on 16 vCPUs (Intel Xeon).", "Together these used 17 vCPU-minutes."]}}